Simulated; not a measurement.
{"formula": "ScPd2Ga", "space_group": "Fm-3m", "property": "surface energy and work function", "of": {"face": "(1 0 0)", "terminations": ["2 Pd, with ScGa at 1.58 Å beneath it as cut", "ScGa, with 2 Pd at 1.58 Å beneath it as cut"]}, "method": {"name": "r²SCAN on a slab", "program": "dft", "known_error": "In our r²SCAN tests, work functions were 0.2 eV too low on average and up to 0.7 (37 faces of 16 crystals), and five elements' mean surface energies within 21% of measurement; compounds' are untested."}, "notes": ["The surface stress is rough: in our test on one face of a metal, it went from 0.8 to 1.9 N/m with the mesh and the thickness.", "The cut breaks 19.9 Pd–Ga (2.74 Å), 19.9 Sc–Pd (2.74 Å), 10.0 Pd–Pd (3.17 Å) and 10.0 Sc–Ga (3.17 Å) bonds per nm², for the two new faces together.", "The slab's two sides differ, so its energy and stress are their means, and any pair of numbers is in the order of the terminations.", "The slab is bare and stoichiometric. A learned potential (PET-OMat) chose its cut and starting positions, from which r²SCAN relaxed it, with its middle held. A reconstruction may have been missed, and no other thickness was tried."], "caution": "The crystal's structure or ground state is in some doubt; see the notes after the results.", "values": {"mean_surface_energy_J_per_m2": 1.61, "work_function_eV": [4.66, 3.44], "mean_tensile_surface_stress_averaged_over_directions_N_per_m": 2.7, "outer_atoms_move_out_from_slab_middle_A": [{"Pd": -0.11}, {"Sc": 0.03, "Ga": -0.09}]}, "structure": {"cell": {"a": 6.336}, "sites": [["Sc", "4a", 0, 0, 0], ["Pd", "8c", 0.25, 0.25, 0.25], ["Ga", "4b", 0.5, 0.5, 0.5]], "relaxed_in": "r²SCAN", "starting_structure": "a measured one from the Crystallography Open Database", "slab": {"atoms": 20, "thickness_A": 15.8, "surface_cell": {"a": 4.48, "b": 4.48, "gamma": 90.0}}}, "ground_state": {"method": "r²SCAN", "program": "dft", "energy_above_hull_meV_per_atom": 0, "magnetic_order": "none"}, "notes_on_the_results": {"notes": ["Another cut of this face gives 1.59 J/m².", "The remaining notes are on the crystal's structure and ground state.", "Learned potentials relaxed some other structures of this formula and put them higher, and DFT didn't calculate them, so one may still be lower."]}, "run_times": {"this_property": ["The learned potential PET-OMat, first guess at the structure, which DFT may not use (4 atoms): 10 s on 4 vCPUs (AMD EPYC).", "The learned potential PET-OMat, screening and relaxations of candidate slabs, 3 runs (at most 112 atoms): from 31 s (1 face) to 88 s (8 faces) on 16 vCPUs (Intel Xeon), summing to 2.5 min.", "r²SCAN relaxation in a fixed cell, 6 runs (cell with vacuum): from 18 s (16 atoms, 81 k-points, 5 steps) to 64 s (40 atoms, 45 k-points, 5 steps) on 16 vCPUs (AMD EPYC), summing to 4.2 min.", "r²SCAN single point, 8 runs: from 17 s (16 atoms, 169 k-points, cell with vacuum) to 86 s (32 atoms, 91 k-points, cell with vacuum) on 16 vCPUs (AMD EPYC), summing to 5.0 min.", "r²SCAN single point, 3 runs (4 atoms): from 37 s (3,549 k-points) to 71 s (3,393 k-points) on 4 vCPUs (AMD EPYC), summing to 2.5 min.", "Together these used 3.3 vCPU-hours.", "These runs were for 6 cuts of its faces together."]}}